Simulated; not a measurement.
{"formula": "ZnSeO3·H2O", "space_group": "P2_1/c", "property": "infrared spectrum", "method": {"name": "r²SCAN+rVV10, from the harmonic vibrations at Γ and the Born charges, with the response to a field in r²SCAN", "program": "dft", "known_error": "In our tests of r²SCAN on 200 measured infrared and Raman lines of 41 crystals, half of the frequencies were within 1.6% and nine in ten within 7%, soft ones worst, but no intensity was compared with a measurement."}, "notes": ["By symmetry, the optical modes are 24Ag + 24Bg, seen in Raman spectra alone; and 23Au + 22Bu, seen in infrared spectra alone.", "Only a few kinds of bond are examined in naming a mode's motion, so it may also stretch others.", "The lines are at their harmonic, transverse frequencies. Stability away from Γ wasn't calculated. Intensities are areas, averaged over directions and for a mole of the formula as it's written. A relative one has the largest as 100, and is null where symmetry forbids the line. Brackets give the direction of the field that is absorbed. Only the main shares of the kinetic energy are given.", "Harmonic stretches of bonds to H lie several per cent above the real ones.", "The remaining notes are on the crystal's structure and ground state.", "The gap in r²SCAN+rVV10 is typically 20 to 30% too narrow, by our tests."], "structure": {"cell": {"a": 4.746, "b": 12.821, "c": 7.254, "beta": 128.81}, "sites": [["Zn", "4e", 0.197, 0.2318, 0.3811], ["H", "4e", 0.2701, 0.6088, 0.9535], ["H", "4e", 0.442, 0.627, 0.2183], ["Se", "4e", 0.3792, 0.598, 0.614], ["O", "4e", 0.0435, 0.6286, 0.6215], ["O", "4e", 0.2663, 0.1764, 0.6677], ["O", "4e", 0.2932, 0.6718, 0.3833], ["O", "4e", 0.4993, 0.1101, 0.3863]], "relaxed_in": "r²SCAN+rVV10", "starting_structure": "a calculated one from the Materials Project"}, "values": {"infrared_active_lines": 45, "strongest_line_cm-1": 3409, "its_intensity_km_per_mol": 1220, "total_intensity_km_per_mol": 5503, "highest_polar_longitudinal_frequency_cm-1": 3575, "lines": [{"frequency_cm-1": 32, "symmetry": "Ag", "relative_intensity": null, "raman_active": true, "kinetic_energy": "Zn 35%, Se 34%, O 30%", "motion": "shifts SeO₃ groups"}, {"frequency_cm-1": 42, "symmetry": "Ag", "relative_intensity": null, "raman_active": true, "kinetic_energy": "Zn 35%, Se 34%, O 30%", "motion": "shifts SeO₃ groups"}, {"frequency_cm-1": 49, "symmetry": "Bg", "relative_intensity": null, "raman_active": true, "kinetic_energy": "Se 39%, Zn 32%, O 28%", "motion": "shifts SeO₃ groups"}, {"frequency_cm-1": 76, "symmetry": "Au (∥ b)", "relative_intensity": 0, "raman_active": false, "kinetic_energy": "Se 50%, Zn 30%, O 20%", "motion": "shifts SeO₃ groups"}, {"frequency_cm-1": 79, "symmetry": "Bg", "relative_intensity": null, "raman_active": true, "kinetic_energy": "Se 47%, Zn 35%, O 18%", "motion": "shifts SeO₃ groups"}, {"frequency_cm-1": 105, "symmetry": "Au (∥ b)", "relative_intensity": 0, "raman_active": false, "kinetic_energy": "Se 59%, O 36%", "motion": "shifts SeO₃ groups"}, {"frequency_cm-1": 117, "symmetry": "Bg", "relative_intensity": null, "raman_active": true, "kinetic_energy": "Se 42%, O 39%, Zn 17%", "motion": "shifts SeO₃ groups"}, {"frequency_cm-1": 120, "symmetry": "Bu (⊥ b)", "relative_intensity": 1, "raman_active": false, "kinetic_energy": "Zn 59%, O 32%"}, {"frequency_cm-1": 122, "symmetry": "Au (∥ b)", "relative_intensity": 0, "raman_active": false, "kinetic_energy": "Zn 69%, Se 18%"}, {"frequency_cm-1": 124, "symmetry": "Ag", "relative_intensity": null, "raman_active": true, "kinetic_energy": "Zn 71%, O 21%"}, {"frequency_cm-1": 124, "symmetry": "Bg", "relative_intensity": null, "raman_active": true, "kinetic_energy": "Zn 54%, Se 35%"}, {"frequency_cm-1": 140, "symmetry": "Ag", "relative_intensity": null, "raman_active": true, "kinetic_energy": "O 83%", "motion": "turns SeO₃ groups"}, {"frequency_cm-1": 145, "symmetry": "Bu (⊥ b)", "relative_intensity": 3, "raman_active": false, "kinetic_energy": "O 75%, Zn 15%", "motion": "turns SeO₃ groups"}, {"frequency_cm-1": 148, "symmetry": "Bg", "relative_intensity": null, "raman_active": true, "kinetic_energy": "O 76%, Zn 21%"}, {"frequency_cm-1": 149, "symmetry": "Au (∥ b)", "relative_intensity": 0, "raman_active": false, "kinetic_energy": "O 67%, Zn 30%"}, {"frequency_cm-1": 159, "symmetry": "Bu (⊥ b)", "relative_intensity": 8, "raman_active": false, "kinetic_energy": "Zn 55%, O 31%"}, {"frequency_cm-1": 161, "symmetry": "Ag", "relative_intensity": null, "raman_active": true, "kinetic_energy": "O 57%, Zn 21%, Se 17%"}, {"frequency_cm-1": 164, "symmetry": "Ag", "relative_intensity": null, "raman_active": true, "kinetic_energy": "Zn 52%, O 26%, Se 21%"}, {"frequency_cm-1": 165, "symmetry": "Bu (⊥ b)", "relative_intensity": 2, "raman_active": false, "kinetic_energy": "Zn 50%, O 24%, Se 23%"}, {"frequency_cm-1": 170, "symmetry": "Ag", "relative_intensity": null, "raman_active": true, "kinetic_energy": "Se 51%, Zn 24%, O 24%", "motion": "shifts SeO₃ groups"}, {"frequency_cm-1": 174, "symmetry": "Bu (⊥ b)", "relative_intensity": 2, "raman_active": false, "kinetic_energy": "Se 52%, O 39%", "motion": "shifts SeO₃ groups"}, {"frequency_cm-1": 187, "symmetry": "Bg", "relative_intensity": null, "raman_active": true, "kinetic_energy": "O 68%, Se 15%", "motion": "shifts H₂O groups"}, {"frequency_cm-1": 187, "symmetry": "Au (∥ b)", "relative_intensity": 0, "raman_active": false, "kinetic_energy": "O 83%", "motion": "turns SeO₃ groups"}, {"frequency_cm-1": 196, "symmetry": "Bg", "relative_intensity": null, "raman_active": true, "kinetic_energy": "O 82%", "motion": "turns SeO₃ groups"}, {"frequency_cm-1": 197, "symmetry": "Au (∥ b)", "relative_intensity": 0, "raman_active": false, "kinetic_energy": "O 77%", "motion": "shifts H₂O groups"}, {"frequency_cm-1": 201, "symmetry": "Bu (⊥ b)", "relative_intensity": 0, "raman_active": false, "kinetic_energy": "O 59%, Se 24%"}, {"frequency_cm-1": 207, "symmetry": "Ag", "relative_intensity": null, "raman_active": true, "kinetic_energy": "O 49%, Se 33%"}, {"frequency_cm-1": 231, "symmetry": "Ag", "relative_intensity": null, "raman_active": true, "kinetic_energy": "O 81%, Zn 15%", "motion": "turns SeO₃ groups"}, {"frequency_cm-1": 237, "symmetry": "Au (∥ b)", "relative_intensity": 0, "raman_active": false, "kinetic_energy": "O 60%, Zn 20%, Se 16%"}, {"frequency_cm-1": 240, "symmetry": "Bg", "relative_intensity": null, "raman_active": true, "kinetic_energy": "O 63%, Zn 17%"}, {"frequency_cm-1": 243, "symmetry": "Bu (⊥ b)", "relative_intensity": 2, "raman_active": false, "kinetic_energy": "O 83%", "motion": "turns SeO₃ groups"}, {"frequency_cm-1": 244, "symmetry": "Au (∥ b)", "relative_intensity": 1, "raman_active": false, "kinetic_energy": "O 75%"}, {"frequency_cm-1": 245, "symmetry": "Bu (⊥ b)", "relative_intensity": 1, "raman_active": false, "kinetic_energy": "O 78%"}, {"frequency_cm-1": 250, "symmetry": "Bg", "relative_intensity": null, "raman_active": true, "kinetic_energy": "O 83%"}, {"frequency_cm-1": 251, "symmetry": "Ag", "relative_intensity": null, "raman_active": true, "kinetic_energy": "O 80%", "motion": "shifts H₂O groups"}, {"frequency_cm-1": 268, "symmetry": "Au (∥ b)", "relative_intensity": 5, "raman_active": false, "kinetic_energy": "Zn 52%, O 32%", "motion": "stretches Zn–O"}, {"frequency_cm-1": 277, "symmetry": "Bg", "relative_intensity": null, "raman_active": true, "kinetic_energy": "O 71%, Zn 19%", "motion": "turns SeO₃ groups"}, {"frequency_cm-1": 279, "symmetry": "Au (∥ b)", "relative_intensity": 0, "raman_active": false, "kinetic_energy": "O 76%, Zn 16%", "motion": "turns SeO₃ groups"}, {"frequency_cm-1": 282, "symmetry": "Bu (⊥ b)", "relative_intensity": 7, "raman_active": false, "kinetic_energy": "O 78%"}, {"frequency_cm-1": 283, "symmetry": "Bg", "relative_intensity": null, "raman_active": true, "kinetic_energy": "Zn 52%, O 27%, Se 19%"}, {"frequency_cm-1": 284, "symmetry": "Ag", "relative_intensity": null, "raman_active": true, "kinetic_energy": "O 76%"}, {"frequency_cm-1": 318, "symmetry": "Ag", "relative_intensity": null, "raman_active": true, "kinetic_energy": "O 80%", "motion": "shifts H₂O groups"}, {"frequency_cm-1": 319, "symmetry": "Au (∥ b)", "relative_intensity": 3, "raman_active": false, "kinetic_energy": "O 71%, Zn 19%", "motion": "shifts H₂O groups"}, {"frequency_cm-1": 320, "symmetry": "Bg", "relative_intensity": null, "raman_active": true, "kinetic_energy": "O 70%, Zn 22%", "motion": "shifts H₂O groups"}, {"frequency_cm-1": 321, "symmetry": "Bu (⊥ b)", "relative_intensity": 0, "raman_active": false, "kinetic_energy": "O 80%", "motion": "shifts H₂O groups"}, {"frequency_cm-1": 377, "symmetry": "Bg", "relative_intensity": null, "raman_active": true, "kinetic_energy": "O 91%", "motion": "bends SeO₃ groups"}, {"frequency_cm-1": 378, "symmetry": "Au (∥ b)", "relative_intensity": 0, "raman_active": false, "kinetic_energy": "O 90%", "motion": "bends SeO₃ groups"}, {"frequency_cm-1": 408, "symmetry": "Ag", "relative_intensity": null, "raman_active": true, "kinetic_energy": "O 88%", "motion": "bends SeO₃ groups"}, {"frequency_cm-1": 410, "symmetry": "Bu (⊥ b)", "relative_intensity": 8, "raman_active": false, "kinetic_energy": "O 90%", "motion": "bends SeO₃ groups"}, {"frequency_cm-1": 426, "symmetry": "Au (∥ b)", "relative_intensity": 14, "raman_active": false, "kinetic_energy": "O 79%, Se 19%", "motion": "bends SeO₃ groups"}, {"frequency_cm-1": 434, "symmetry": "Bu (⊥ b)", "relative_intensity": 2, "raman_active": false, "kinetic_energy": "O 80%", "motion": "bends SeO₃ groups"}, {"frequency_cm-1": 434, "symmetry": "Ag", "relative_intensity": null, "raman_active": true, "kinetic_energy": "O 86%", "motion": "bends SeO₃ groups"}, {"frequency_cm-1": 450, "symmetry": "Bu (⊥ b)", "relative_intensity": 28, "raman_active": false, "kinetic_energy": "O 67%, H 22%", "motion": "bends SeO₃ groups"}, {"frequency_cm-1": 455, "symmetry": "Ag", "relative_intensity": null, "raman_active": true, "kinetic_energy": "O 73%", "motion": "bends SeO₃ groups"}, {"frequency_cm-1": 461, "symmetry": "Bg", "relative_intensity": null, "raman_active": true, "kinetic_energy": "O 83%", "motion": "bends SeO₃ groups"}, {"frequency_cm-1": 470, "symmetry": "Au (∥ b)", "relative_intensity": 0, "raman_active": false, "kinetic_energy": "O 55%, H 40%"}, {"frequency_cm-1": 476, "symmetry": "Bg", "relative_intensity": null, "raman_active": true, "kinetic_energy": "O 69%, H 23%", "motion": "bends SeO₃ groups"}, {"frequency_cm-1": 498, "symmetry": "Bu (⊥ b)", "relative_intensity": 2, "raman_active": false, "kinetic_energy": "H 55%, O 38%", "motion": "turns H₂O groups"}, {"frequency_cm-1": 498, "symmetry": "Au (∥ b)", "relative_intensity": 0, "raman_active": false, "kinetic_energy": "O 51%, H 41%"}, {"frequency_cm-1": 509, "symmetry": "Ag", "relative_intensity": null, "raman_active": true, "kinetic_energy": "H 66%, O 29%", "motion": "turns H₂O groups"}, {"frequency_cm-1": 512, "symmetry": "Bg", "relative_intensity": null, "raman_active": true, "kinetic_energy": "H 57%, O 37%", "motion": "turns H₂O groups"}, {"frequency_cm-1": 632, "symmetry": "Bu (⊥ b)", "relative_intensity": 66, "raman_active": false, "kinetic_energy": "O 82%, Se 17%", "motion": "stretches Se–O antisymmetrically"}, {"frequency_cm-1": 632, "symmetry": "Ag", "relative_intensity": null, "raman_active": true, "kinetic_energy": "O 82%, Se 16%", "motion": "stretches Se–O antisymmetrically"}, {"frequency_cm-1": 660, "symmetry": "Bg", "relative_intensity": null, "raman_active": true, "kinetic_energy": "O 79%, Se 16%", "motion": "stretches Se–O antisymmetrically"}, {"frequency_cm-1": 661, "symmetry": "Au (∥ b)", "relative_intensity": 0, "raman_active": false, "kinetic_energy": "O 79%, Se 16%", "motion": "stretches Se–O antisymmetrically"}, {"frequency_cm-1": 722, "symmetry": "Bu (⊥ b)", "relative_intensity": 33, "raman_active": false, "kinetic_energy": "O 82%", "motion": "stretches Se–O antisymmetrically"}, {"frequency_cm-1": 722, "symmetry": "Ag", "relative_intensity": null, "raman_active": true, "kinetic_energy": "O 83%", "motion": "stretches Se–O antisymmetrically"}, {"frequency_cm-1": 740, "symmetry": "Au (∥ b)", "relative_intensity": 12, "raman_active": false, "kinetic_energy": "O 87%", "motion": "stretches Se–O"}, {"frequency_cm-1": 751, "symmetry": "Bg", "relative_intensity": null, "raman_active": true, "kinetic_energy": "O 83%", "motion": "stretches Se–O"}, {"frequency_cm-1": 777, "symmetry": "Au (∥ b)", "relative_intensity": 9, "raman_active": false, "kinetic_energy": "H 82%, O 16%", "motion": "turns H₂O groups"}, {"frequency_cm-1": 783, "symmetry": "Bu (⊥ b)", "relative_intensity": 11, "raman_active": false, "kinetic_energy": "H 75%, O 23%", "motion": "turns H₂O groups"}, {"frequency_cm-1": 785, "symmetry": "Ag", "relative_intensity": null, "raman_active": true, "kinetic_energy": "H 73%, O 26%", "motion": "turns H₂O groups"}, {"frequency_cm-1": 786, "symmetry": "Bg", "relative_intensity": null, "raman_active": true, "kinetic_energy": "H 54%, O 41%", "motion": "turns H₂O groups"}, {"frequency_cm-1": 814, "symmetry": "Au (∥ b)", "relative_intensity": 11, "raman_active": false, "kinetic_energy": "O 79%", "motion": "stretches Se–O"}, {"frequency_cm-1": 824, "symmetry": "Ag", "relative_intensity": null, "raman_active": true, "kinetic_energy": "O 60%, H 32%", "motion": "stretches Se–O"}, {"frequency_cm-1": 827, "symmetry": "Bg", "relative_intensity": null, "raman_active": true, "kinetic_energy": "O 49%, H 44%"}, {"frequency_cm-1": 834, "symmetry": "Bu (⊥ b)", "relative_intensity": 9, "raman_active": false, "kinetic_energy": "O 71%, H 20%", "motion": "stretches Se–O symmetrically"}, {"frequency_cm-1": 863, "symmetry": "Au (∥ b)", "relative_intensity": 7, "raman_active": false, "kinetic_energy": "H 93%", "motion": "turns H₂O groups"}, {"frequency_cm-1": 871, "symmetry": "Ag", "relative_intensity": null, "raman_active": true, "kinetic_energy": "H 82%, O 16%", "motion": "turns H₂O groups"}, {"frequency_cm-1": 874, "symmetry": "Bu (⊥ b)", "relative_intensity": 0, "raman_active": false, "kinetic_energy": "H 91%", "motion": "turns H₂O groups"}, {"frequency_cm-1": 884, "symmetry": "Bg", "relative_intensity": null, "raman_active": true, "kinetic_energy": "H 84%", "motion": "turns H₂O groups"}, {"frequency_cm-1": 1601, "symmetry": "Bu (⊥ b)", "relative_intensity": 23, "raman_active": false, "kinetic_energy": "H 93%", "motion": "bends H₂O groups"}, {"frequency_cm-1": 1603, "symmetry": "Ag", "relative_intensity": null, "raman_active": true, "kinetic_energy": "H 93%", "motion": "bends H₂O groups"}, {"frequency_cm-1": 1604, "symmetry": "Au (∥ b)", "relative_intensity": 0, "raman_active": false, "kinetic_energy": "H 93%", "motion": "bends H₂O groups"}, {"frequency_cm-1": 1606, "symmetry": "Bg", "relative_intensity": null, "raman_active": true, "kinetic_energy": "H 93%", "motion": "bends H₂O groups"}, {"frequency_cm-1": 3409, "symmetry": "Bu (⊥ b)", "relative_intensity": 100, "raman_active": false, "kinetic_energy": "H 95%", "motion": "stretches O–H"}, {"frequency_cm-1": 3410, "symmetry": "Ag", "relative_intensity": null, "raman_active": true, "kinetic_energy": "H 95%", "motion": "stretches O–H"}, {"frequency_cm-1": 3413, "symmetry": "Au (∥ b)", "relative_intensity": 3, "raman_active": false, "kinetic_energy": "H 95%", "motion": "stretches O–H"}, {"frequency_cm-1": 3414, "symmetry": "Bg", "relative_intensity": null, "raman_active": true, "kinetic_energy": "H 94%", "motion": "stretches O–H"}, {"frequency_cm-1": 3549, "symmetry": "Ag", "relative_intensity": null, "raman_active": true, "kinetic_energy": "H 94%", "motion": "stretches O–H"}, {"frequency_cm-1": 3550, "symmetry": "Bu (⊥ b)", "relative_intensity": 74, "raman_active": false, "kinetic_energy": "H 94%", "motion": "stretches O–H"}, {"frequency_cm-1": 3550, "symmetry": "Bg", "relative_intensity": null, "raman_active": true, "kinetic_energy": "H 94%", "motion": "stretches O–H"}, {"frequency_cm-1": 3551, "symmetry": "Au (∥ b)", "relative_intensity": 0, "raman_active": false, "kinetic_energy": "H 94%", "motion": "stretches O–H"}]}, "ground_state": {"method": "r²SCAN+rVV10", "program": "dft", "energy_above_hull_meV_per_atom": 4, "magnetic_order": "none"}, "notes_on_the_results": {"notes": ["The Born charges, as means over directions and each element's atoms, are 2.30 for Zn, 0.62 for H, 2.59 for Se and −1.53 for O. A line's dipole needn't follow from the mean Born charges, since their principal values run from 0.33 to 1.18 for H, from 1.78 to 3.28 for Se and from −2.71 to −0.87 for O."]}, "run_times": {"this_property": ["r²SCAN+rVV10 finite-difference Γ-point phonons with their ground state (32 atoms, 30 k-points): 3.8 min on 16 vCPUs (AMD EPYC).", "r²SCAN DFPT permittivity and Born charges with their ground state (32 atoms, 30 k-points, further k-points of its own for the field's response): 31 s on 16 vCPUs (AMD EPYC).", "Together these used 69 vCPU-minutes."]}}